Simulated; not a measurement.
{"what": "The least recoil energy that knocks SiBr off a surface, as in sputtering and in the ion step of plasma atomic layer etching", "surface": "Si(100)-(2×1), with one H on each dimer atom, then modified (H replaced by Br: 2 in the cell, or 1.7 per nm²)", "kick": "It's given to the group SiBr, led by its Si, along the outward normal. All its atoms get the same velocity, whereas a real collision usually hits one. Of a recoil of the Si alone, only 26% would be the motion of the group as a whole, so its threshold could be quite different.", "series": "Other records change the material, its ending, the modifier, its coverage, the kicked atoms or the angle.", "method": "Born–Oppenheimer molecular dynamics in plane-wave PAW DFT, with r²SCAN in VASP, a cutoff of 400 eV and no dipole correction. It has a shifted 2×2 mesh, Gaussian smearing of 0.08 eV, whose free energy it follows, and the PAW files Br, H and Si.", "search": "The kicked atoms are given one common velocity, and the rest start still, at 0 K. Velocity Verlet moves them on VASP's forces, with no thermostat and a time step that keeps each move under about 0.1 Å. As bonds stretch, the electrons are solved again from spin-polarised starts, and a lower state is taken. A trial near the threshold then goes back to about where that state became the lower. The energy that it still gains is added to the outward motion of the kicked atoms and their ligands. A trial ends once the leading atom has turned back, or has come clear, with whatever it carries, by 2.5 Å more than the covalent radii's sum and at least 4 Å, or by 0.8 Å less once it's over the whole slab and pulled by under 0.2 eV/Å. One that does neither in 1.6 ps or 700 steps, or that nears the slab's next image, counts as not leaving. One that is clear counts as leaving if it has energy to spare. That is its kinetic energy along the normal, less the binding that remains and the numerical drift of the total energy, of which a hot molecule, or one with atoms that weren't kicked, is charged only its rise's share. The binding comes from the slab and the fragment calculated apart, each neutral and as it stands. Kicks are tried until one that takes it off and one that doesn't lie within 6%. That assumes that a stronger kick never does less, which can fail where the atom runs into others or can take them with it. Where that seemed likely, a weaker kick was tried too.", "limits": "This is one site and one direction, and counts only the first flight. What leaves is taken to be neutral, and the electrons stay in their lowest state that was found. Their total spin is free to change, which a real flight may be too quick for, and would then cost more. There are no vibrations, which would spread the threshold, and no spin–orbit coupling, which would lower it for a heavy open-shell atom. It isn't the ion energy at which sputtering begins, since an ion passes on only part of its energy, and that has to be turned outwards.", "check_against_measurements": "Three thresholds in r²SCAN were checked against electron-beam damage. A threshold's largest part is the energy to free an atom, which was checked by 24 elements' cohesive energies, without zero-point or spin–orbit terms. In r²SCAN those are a mean of 0.36 eV (6%) off, and the differences between elements 0.51 eV (25%), of which 94% have the right sign. The three thresholds meet the marks that were set beforehand, but those differences miss theirs, of 20%, so a comparison between elemental solids is rough. Si's own cohesive energy is 4.67 eV, 0.2% over its sublimation enthalpy at 298 K (CODATA, 1989). Its bonds to other elements weren't checked.", "slab": "Br₂H₂₂Si₅₆, over 118 Å². The slab was cut from the bulk crystal, with 7 atomic layers and an H-capped back. The lowest 2 layers and their H are held. Of the surface before its modification: This is the flat monohydride, whereas a wafer that was last cleaned in HF is rougher and richer in H. The modified layer is the lowest, in r²SCAN+rVV10 in our DFT code, of those that learned potentials proposed after 5,188 trial structures. A plasma leaves a layer that is less ordered, and often thicker. Its lattice is r²SCAN+rVV10's, from our DFT code. Its free atoms were relaxed in r²SCAN in VASP, to a largest force of 0.03 eV/Å.", "threshold_in_r²SCAN": {"eV": 18.5, "between_eV": [18.04, 19.06], "found": "as the middle of those two kicks, to within 2.7%", "the_Si_leaves_just_above_it_as": "Si"}, "doubts": ["Some of these results are doubtful; see the notes after them."], "the_kicked_atoms": {"about": "In r²SCAN, before the kick. Bonds are judged by distance, up to 1.25 times the covalent radii's sum, but none is counted between a compound's cations, and only one for an H on a non-metal. Bader's charges scatter by about 0.1 e between like atoms, and divide a bond between the host's own atoms unreliably.", "kicked_mass_Da": 108.0, "depth_of_the_Si_under_the_highest_atom_Å": 2.08, "bonds_to_the_rest_Å": {"Si–Si": [2.35, 2.35, 2.41]}, "bonds_within_the_group_Å": {"Si–Br": [2.25]}, "Bader_charges_e": {"the_kicked_Si": 0.47, "the_whole_group": -0.2, "mean_of_the_atoms_that_hold_it": {"Si": 0.19}}, "the_slab's_gap_on_these_k_points_eV": 1.68}, "frozen_removal_energy": {"about": "The energy to take the kicked atoms far away with every atom frozen, theirs and the slab's, as single points on the r²SCAN structure. The slab and the free atoms are each neutral, and each the lowest that a few starting spins led to. The other methods start from r²SCAN's electronic states, and only rVV10 has long-range dispersion. Nothing relaxes, so it's more than a desorption energy.", "eV": {"r²SCAN": 6.41, "r²SCAN+rVV10": 6.65, "PBEsol": 6.42, "RPBE": 5.66, "HSE06": 6.48}, "the_methods": "agree that it costs energy", "spread_eV": 1.0, "spread_%_of_r²SCAN's": 15.5, "moments_in_r²SCAN_μB": {"free SiBr": 1, "the slab that is left": 1.0}}, "trials_in_r²SCAN": [{"kick_eV": 9.273, "outcome": "the Si turned back", "kicked_atoms_that_tore_off_the_Si": ["Br"], "after_fs": 84, "steps_calculated": 41, "highest_rise_of_the_group's_centre_Å": 2.35, "gained_by_changes_of_spin_state_eV": 0.04, "drift_of_the_total_energy_%_of_the_kick": 0.5}, {"kick_eV": 11.59, "outcome": "the Si turned back", "kicked_atoms_that_tore_off_the_Si": ["Br"], "after_fs": 82, "steps_calculated": 47, "highest_rise_of_the_group's_centre_Å": 2.69, "gained_by_changes_of_spin_state_eV": 0.02, "drift_of_the_total_energy_%_of_the_kick": 0.4}, {"kick_eV": 14.49, "outcome": "the Si turned back", "kicked_atoms_that_tore_off_the_Si": ["Br"], "after_fs": 80, "steps_calculated": 53, "highest_rise_of_the_group's_centre_Å": 3.09, "gained_by_changes_of_spin_state_eV": 0.04, "drift_of_the_total_energy_%_of_the_kick": 0.4}, {"kick_eV": 18.04, "outcome": "the Si turned back", "kicked_atoms_that_tore_off_the_Si": ["Br"], "others_that_flew_clear_and_were_taken_out": ["Br, with 7.33 eV along the normal"], "after_fs": 132, "steps_calculated": 70, "highest_rise_of_the_group's_centre_Å": 4.16, "gained_by_changes_of_spin_state_eV": 0.04, "drift_of_the_total_energy_%_of_the_kick": 0.4}, {"kick_eV": 19.06, "outcome": "Si leaves", "kicked_atoms_that_tore_off_the_Si": ["Br"], "others_that_flew_clear_and_were_taken_out": ["Br, with 7.04 eV along the normal"], "after_fs": 170, "steps_calculated": 101, "highest_rise_of_the_group's_centre_Å": 4.78, "kinetic_energy_along_the_normal_eV": 0.26, "binding_that_remains_eV": 0.12, "spare_eV": 0.04, "gained_by_changes_of_spin_state_eV": 0.06, "drift_of_the_total_energy_%_of_the_kick": 0.5}, {"kick_eV": 20.13, "outcome": "SiBr leaves", "after_fs": 108, "steps_calculated": 68, "highest_rise_of_the_group's_centre_Å": 5.16, "kinetic_energy_along_the_normal_eV": 9.59, "binding_that_remains_eV": 0.11, "spare_eV": 9.39, "gained_by_changes_of_spin_state_eV": 0.07, "drift_of_the_total_energy_%_of_the_kick": 0.5}, {"kick_eV": 22.46, "outcome": "SiBr leaves", "after_fs": 89, "steps_calculated": 63, "highest_rise_of_the_group's_centre_Å": 4.72, "kinetic_energy_along_the_normal_eV": 12.82, "binding_that_remains_eV": 0.09, "spare_eV": 12.65, "gained_by_changes_of_spin_state_eV": 0.1, "drift_of_the_total_energy_%_of_the_kick": 0.3}], "the_slowest_flight_that_left": {"about": "In r²SCAN, after the kick of 19.06 eV. The rise, the kinetic energy and the pull are along the normal, for the centre of mass of the kicked atoms with any ligands that hung on them, less any that have broken away. Their moment is that within the PAW spheres, which hold only part of it.", "columns": ["fs", "rise_Å", "kinetic_energy_eV", "the_cell's_potential_energy_eV", "pull_back_eV_per_Å", "moment_μB"], "rows": [[9.02, 0.52, 18.09, 0.93, 3.37, 0.0], [18.4, 1.04, 15.97, 2.66, 4.54, 0.0], [28.02, 1.53, 13.76, 4.39, 3.91, 0.0], [37.97, 2.02, 12.39, 5.57, 2.72, 0.27], [50.03, 2.57, 11.19, 6.61, 1.76, 0.02], [60.82, 3.04, 10.35, 7.48, 1.8, 0.0], [72.09, 3.52, 9.52, 8.42, 1.66, 0.0], [85.89, 4.07, 8.7, 9.38, 1.34, 0.0], [98.18, 4.55, 8.12, 9.94, 1.1, 0.02]], "hardest_pull_eV_per_Å": 4.59, "at_a_rise_of_Å": 1.21, "as_Si_comes_clear": {"angle_from_the_normal_deg": 46, "kinetic_energy_of_its_sideways_motion_eV": 0.27, "kinetic_energy_of_the_slab_eV": 0.82, "largest_move_of_an_atom_of_the_slab_Å": 0.79}}, "tests_of_the_method": {"The frozen removal energy in r²SCAN on a Γ-centred 3×3 mesh": {"eV": 6.41, "difference_eV": 0.0, "difference_%": 0.0}}, "structure": {"about": "In Å, with atoms counted from 0.", "cell": [[10.872, 0.0, 0.0], [0.0, 10.872, 0.0], [0.0, 0.0, 25.0]], "symbols": ["Si", "Si", "Si", "Si", "Si", "Si", "Si", "Si", "Si", "Si", "Si", "Si", "Si", "Si", "Si", "Si", "H", "H", "H", "H", "H", "H", "H", "H", "H", "H", "H", "H", "H", "H", "H", "H", "Si", "Si", "Si", "Si", "Si", "Si", "Si", "Si", "Si", "Si", "Si", "Si", "Si", "Si", "Si", "Si", "Si", "Si", "Si", "Si", "Si", "Si", "Si", "Si", "Si", "Si", "Si", "Si", "Si", "Si", "Si", "Si", "Si", "Si", "Si", "Si", "Si", "Si", "Si", "Si", "H", "Br", "H", "H", "H", "H", "H", "Br"], "positions": [[5.436, 5.436, 2.928], [8.154, 8.154, 2.928], [5.436, 0.0, 2.928], [8.154, 2.718, 2.928], [0.0, 5.436, 2.928], [2.718, 8.154, 2.928], [0.0, 0.0, 2.928], [2.718, 2.718, 2.928], [9.513, 6.795, 4.287], [1.359, 9.513, 4.287], [9.513, 1.359, 4.287], [1.359, 4.077, 4.287], [4.077, 6.795, 4.287], [6.795, 9.513, 4.287], [4.077, 1.359, 4.287], [6.795, 4.077, 4.287], [4.63, 4.63, 2.006], [6.242, 6.242, 2.006], [7.348, 7.348, 2.006], [8.959, 8.959, 2.006], [4.632, 10.068, 2.0], [6.239, 0.804, 2.0], [7.35, 1.914, 2.0], [8.957, 3.522, 2.0], [0.804, 6.239, 2.0], [10.068, 4.632, 2.0], [3.522, 8.957, 2.0], [1.914, 7.35, 2.0], [0.806, 0.806, 2.006], [10.066, 10.066, 2.006], [1.912, 1.912, 2.006], [3.524, 3.524, 2.006], [8.176, 5.414, 5.641], [0.024, 8.13, 5.643], [8.13, 0.023, 5.644], [10.849, 2.741, 5.644], [2.694, 5.459, 5.644], [5.413, 8.177, 5.644], [2.74, 10.85, 5.641], [5.46, 2.694, 5.643], [1.359, 6.795, 7.085], [4.075, 9.515, 7.081], [1.36, 1.358, 6.917], [4.078, 4.076, 6.915], [6.795, 6.794, 6.917], [9.513, 9.512, 6.916], [6.794, 1.359, 7.085], [9.51, 4.079, 7.081], [-0.005, 5.437, 8.483], [2.716, 8.159, 8.483], [0.003, -0.006, 8.232], [2.723, 2.714, 8.232], [5.439, 5.43, 8.232], [8.159, 8.15, 8.232], [5.431, 0.001, 8.483], [8.152, 2.723, 8.483], [4.162, 6.729, 9.714], [6.859, 9.426, 9.714], [3.999, 1.434, 9.732], [6.719, 4.154, 9.732], [9.435, 6.869, 9.732], [1.283, 9.59, 9.732], [9.597, 1.294, 9.714], [1.423, 3.991, 9.714], [3.227, 4.926, 10.899], [5.943, 7.645, 10.956], [2.211, 0.506, 10.954], [4.932, 3.22, 10.95], [7.647, 5.942, 10.954], [10.368, 8.656, 10.95], [8.663, 10.361, 10.899], [0.507, 2.209, 10.956], [0.118, 2.597, 12.34], [2.615, 5.535, 12.98], [10.715, 8.307, 12.355], [8.028, 5.561, 12.344], [5.278, 2.872, 12.356], [5.554, 8.033, 12.34], [2.592, 0.126, 12.344], [8.051, 10.97, 12.98]], "held_atoms": [0, 1, 2, 3, 4, 5, 6, 7, 8, 9, 10, 11, 12, 13, 14, 15, 16, 17, 18, 19, 20, 21, 22, 23, 24, 25, 26, 27, 28, 29, 30, 31], "kicked_atoms": [64, 73], "direction_of_the_kick": [0, 0, 1], "moves_of_over_0.2_Å_by_the_end_of_the_trial_at_19.06_eV": {"Si 46": [-0.03, 0.03, 0.2], "Si 51": [0.11, 0.07, 0.2], "Si 52": [-0.07, -0.11, 0.2], "Si 54": [-0.01, 0.03, 0.21], "Si 55": [-0.03, 0.01, 0.21], "Si 56": [-0.35, -0.22, -0.05], "Si 57": [-0.12, -0.05, 0.2], "Si 58": [0.08, 0.03, 0.39], "Si 59": [-0.03, -0.08, 0.39], "Si 62": [0.05, 0.12, 0.2], "Si 63": [0.22, 0.35, -0.05], "Si 64": [0.61, -0.62, 4.57], "Si 65": [-0.31, -0.15, 0.07], "Si 66": [-0.06, 0.14, 0.17], "Si 67": [0.23, -0.23, 0.58], "Si 68": [-0.14, 0.06, 0.17], "Si 71": [0.15, 0.32, 0.07], "H 72": [0.1, 0.26, 0.07], "Br 73": [0.34, -0.34, 6.42], "H 74": [-0.14, 0.14, 0.1], "H 75": [-0.14, 0.24, 0.21], "H 76": [0.48, -0.48, 0.4], "H 77": [-0.26, -0.09, 0.07], "H 78": [-0.24, 0.15, 0.21]}}, "notes_on_the_results": {"doubts": ["A kick of 9.273 eV already tears Br off the Si, which stays. So the kick that the Si needs doesn't show how strongly it's held."]}, "run_times": ["r²SCAN relaxation in VASP (80 atoms): 266 s on 32 vCPUs (AMD EPYC).", "single point in VASP (r²SCAN), 7 runs (78 to 80 atoms): 73 to 629 s each on 32 vCPUs (AMD EPYC, Intel Xeon).", "single points of a free atom or molecule in VASP, in several spin states (r²SCAN), 4 runs (1 to 2 atoms): 33 to 64 s each on 16 vCPUs (AMD EPYC).", "a leg of a r²SCAN trajectory in VASP, 13 runs (80 atoms): 947 to 5,694 s each on 32 vCPUs (AMD EPYC, Intel Xeon).", "single points in VASP (r²SCAN, r²SCAN+rVV10, PBEsol, RPBE), 2 runs (78 to 80 atoms): 124 to 353 s each on 32 vCPUs (AMD EPYC, Intel Xeon).", "single points of a free atom or molecule in VASP, in several spin states (r²SCAN, r²SCAN+rVV10, PBEsol, RPBE) (2 atoms): 88 s on 16 vCPUs (AMD EPYC).", "r²SCAN single point in VASP, with Bader's charges by critic2 (80 atoms): 96 s on 32 vCPUs (Intel Xeon).", "single points in VASP (r²SCAN, HSE06), 2 runs (78 to 80 atoms): 1,085 to 1,446 s each on 32 vCPUs (AMD EPYC).", "single points of a free atom or molecule in VASP, in several spin states (r²SCAN, HSE06) (2 atoms): 77 s on 16 vCPUs (AMD EPYC)."]}